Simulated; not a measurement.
{"formula": "Ba2SrWO6", "space_group": "C2/m", "property": "point defect", "of": {"defect": "Sr on Ba's site"}, "method": {"name": "DD-RSH-CAM supercell at one k-point, with the atoms held where r²SCAN left them after a search in PBEsol, and corrected for its size", "program": "VASP 6.6.1, with our DFT code for the band gap and the permittivities, and pydefect 0.10.1 for the correction"}, "notes": ["Charges from +2 to −2 were calculated, in a supercell of 60 atoms whose images lie 10.4 Å apart. There, at one mean-value k-point, away from Γ, VASP relaxed 17 defect structures with PBEsol, and then, with r²SCAN, the best at each charge that the defect held. A relaxation stops, often at its first step in the second functional, once it is predicted to gain under 4 meV more in the first or 8 meV in the second, and that gain is counted. One that runs out of steps may have up to 50 meV left. The size correction (after Kumagai and Oba) uses a static permittivity of 19 to 31 by axis.", "An electron that might trap itself beside it wasn't sought. This Sr has no valence electron left to give once the defect's charge is 0, so at +2 the further holes are on the host's atoms. Only the nearest neighbours are listed, so longer bonds may be left out.", "The remaining notes are on the crystal's structure and ground state.", "In a wide-gap oxide of Ti, V, Nb, Ta, Mo or W, the gap in r²SCAN is typically 0 to 15% below the measured edge of absorption, by our tests."], "caution": "Some of these results are doubtful; see the notes after them.", "values": {"host_band_gap_eV": 5.61, "stable_charges": null, "transition_levels": [{"charges": "+2/0", "above_valence_band_eV": null, "below_conduction_band_eV": null}]}, "structure": {"cell": {"a": 10.444, "b": 6.036, "c": 6.138, "beta": 125.03}, "sites": [["Ba", "4i", 0.2477, 0, 0.7409], ["Sr", "2a", 0, 0, 0], ["W", "2d", 0, 0.5, 0.5], ["O", "4i", 0.2815, 0, 0.2089], ["O", "8j", 0.0404, 0.2749, 0.3233]], "relaxed_in": "r²SCAN", "starting_structure": "a calculated one from the Materials Project"}, "ground_state": {"method": "r²SCAN", "program": "our DFT code", "energy_above_hull_meV_per_atom": 0, "magnetic_order": "none"}, "notes_on_the_results": {"notes": ["VASP then ran DD-RSH-CAM on four of the defect's structures and on the perfect cell, with the atoms held. Those are the states that were stable in r²SCAN or might become so, and the hybrid hasn't tested any other charge. The valence-band top is the perfect cell's highest level, moved by r²SCAN's step from its k-point to the true top, and the gap of 5.6 eV is DD-RSH-CAM's by our DFT code. These values leave out spin–orbit coupling, which narrows the ground state's gap by 0.02 eV. DD-RSH-CAM's share of exact exchange falls from 100% at short range to 24% at long range, which is the inverse of the crystal's electronic permittivity, and is half way between at 0.3 Å. Where a band edge is made of d levels whose shell isn't full, DD-RSH-CAM's gap can be far too wide: by 1 to 3 eV in the monoxides from MnO to NiO (Liu et al., 2020, J. Phys.: Condens. Matter 32, 015502). In our tests it is 0.7 eV too wide in TiO₂, whose shell is empty, and in LiCoO₂, whose cobalt has no moment, it is 6.5 eV where HSE06 gives 4.2.", "The study in r²SCAN has these doubts. A hole traps itself beside it by 0.94 eV, and in the perfect crystal by 0.81 eV, so the defect hardly binds it, and the energy and levels at a charge of +1 aren't counted. Whether a charge more positive than 0 is stable isn't known, since that turns on an energy that this method can't give. The hybrid ran only on its structures, so a level beside a charge of +1 isn't settled here either.", "As the Fermi level rises through the gap, the defect's charge seems to go from +2 to 0. (+2/0) isn't settled, and came out 1.95 eV above the valence-band top and 3.66 eV below the conduction-band bottom. It takes more than one electron at once (negative U), and there the charge +1 lies 0.12 eV higher. No negative state was found to be stable in the gap.", "Counting from the valence-band top, the study from r²SCAN's energies, in HSE06's gap of 4.3 eV, has (+2/+1) at 0.81 eV; (+1/0) at 0.94 eV. That puts (+2/+1) 3.49 eV and (+1/0) 3.36 eV below HSE06's conduction-band bottom. That study's energy at a charge of +1 isn't plain r²SCAN's, whose self-interaction tends to spread a carrier. The trapped hole's energy is taken from its orbital, as calculated in the same structure without that carrier. Not all of that study's levels are settled.", "At a charge of 0, it has 9 O at 2.59 to 3.36 Å, where Ba had 9 O at 2.69 to 3.26 Å. At a charge of +2, it has 9 O at 2.53 to 3.45 Å, where Ba had 9 O at 2.69 to 3.26 Å (of which 2 O are now 3.28 Å away), and lies 0.4 Å off the site, and one O atom has moved 0.9 Å towards the defect's site, and two O have formed a bond of 1.50 Å.", "At a charge of +2, DD-RSH-CAM leaves a force of 0.9 eV/Å, net of any in the perfect cell, on an atom, so that state might gain up to some tenths of an eV by relaxing. With self-interaction taken out, the study in r²SCAN traps a hole 0.94 eV from the valence-band top, at a charge of +1. Methods can differ by half an eV or more on such a carrier, even on one structure."], "on_the_method": {"known_error": "This sort of defect wasn't checked systematically, but donors' levels deeper than 0.1 eV were 0.4 eV from measured ones on average, and anion vacancies' 0.2 eV."}}, "run_times": {"this_property": ["Our DFT code, r²SCAN DFPT permittivity and Born charges with their ground state (10 atoms, 4×4×4 k-mesh, further k-points of its own for the field's response): 11 s on 16 vCPUs (AMD EPYC).", "Our DFT code, RPA@r²SCAN dielectric matrix at one q-point with its ground state (10 atoms, 4 k-points, 661 empty bands, 150 eV screening cutoff): 12 s on 16 vCPUs (AMD EPYC).", "Our DFT code, DD-RSH-CAM single point (10 atoms, 3×3×3 k-mesh): 19 s on 16 vCPUs (Intel Xeon 6975P-C).", "Our DFT code, DD-RSH-CAM's screened stand-in single point with band energies (10 atoms, 3×3×3 k-mesh, bands at 5 k-points): 45 s on 16 vCPUs (AMD EPYC).", "Our DFT code, r²SCAN single point (10 atoms, 4×4×4 k-mesh): 9 s on 4 vCPUs (AMD EPYC).", "Our DFT code, HSE06 single point with band energies (10 atoms, 3×3×3 k-mesh, bands at 5 k-points): 32 s on 16 vCPUs (AMD EPYC).", "Our DFT code, r²SCAN single point with band energies (10 atoms, 5×5×5 k-mesh, bands at 4 k-points): 13 s on 4 vCPUs (AMD EPYC).", "Our DFT code, r²SCAN DFPT Γ-point phonons, permittivity and Born charges with their ground state (10 atoms, 4×4×4 k-mesh, further k-points of its own for the field's response): 24 s on 16 vCPUs (AMD EPYC).", "pydefect, finite-size charge corrections, 26 runs: 2 to 3 s each on 4 vCPUs, summing to 55 s.", "Its runs, timed or not, include those on the perfect crystal, and the semilocal search for the defect's structures."]}}